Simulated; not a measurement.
{"formula": "C", "space_group": "Fd-3m", "property": "a dopant's or impurity's charge states, levels and formation energy", "of": {"defect": "interstitial B"}, "series": ["Guests between the atoms in C (Fd-3m)", "B between the atoms in different crystals"], "results": {"r²SCAN": {"method": {"name": "r²SCAN supercell at one k-point, searched from several starting structures in PBEsol, with more supplied afterwards, corrected for its size, and set against HSE06's band edges, with the energies of the states that are stable or nearly so from a larger supercell of 280 atoms", "program": "VASP 6.6.1 for the supercells and the alignment of the band edges, and our DFT code for the host's permittivities, gap in HSE06 and competing phases, with our own scripts for the search, the relaxations and the size correction", "known_error": "As it's run here, against 10 measured levels of interstitials (all in Si or Ge), this method was 0.08 eV off on average, or 7% of the gap (18% at worst), where guessing mid-gap is 27% off. Any that it didn't find in the gap (2) count as at its edge. That passed our mark. The tests of the method as it's run here weren't blind: the calculation, and our rules for which values count, were refined after results on those cases had been seen, though nothing was fitted to them. Formation energies were checked only for 8 interstitial 3d metals in Si, and were 0.43 eV (16%) from measured ones on average, and mostly too low.", "formation_energies": "They are VASP's, all raised by 0.01 eV, which is our DFT code's difference from it on single points at a charge of −1, each with its own elements. That is because VASP's PAW files here are lighter."}, "values": {"host_band_gap_in_HSE06_eV": 5.3, "stable_charges": [1, 0, -1], "further_charges_may_be_stable": true, "transition_levels": [{"charges": "+1/0", "above_valence_band_eV": 1.21, "below_conduction_band_eV": 4.08}, {"charges": "0/-1", "above_valence_band_eV": 2.42, "below_conduction_band_eV": 2.88}], "formation_energy_with_fermi_level_at_valence_band_top_eV": {"+2": 10.29, "+1": 9.69, "0": 10.9, "-1": 13.31}, "formation_energy_with_fermi_level_in_mid_gap_eV": 10.66, "growth_for_these_energies": {"favours_the_defect": "most", "chemical_potentials_from_elements_at_0_K_eV": {"B": -0.19}, "in_equilibrium_with": ["solid B₄C from the Materials Project"]}, "unpaired_electrons": {"+1": 0, "0": 1, "-1": 2}}, "bader_charges": {"method": "Bader's partition of r²SCAN's density in our DFT code, on VASP's structures and spins, in units of e. They are usually much smaller than formal charges.", "by_the_cell's_charge": {"+1": {"guest": 2.08, "nearest_neighbours": [{"element": "C", "count": 3, "mean_charge": -0.72, "in_the_perfect_crystal": 0.0}]}, "0": {"guest": 1.94, "nearest_neighbours": [{"element": "C", "count": 4, "mean_charge": -0.49, "in_the_perfect_crystal": 0.0}]}, "−1": {"guest": 1.97, "nearest_neighbours": [{"element": "C", "count": 4, "mean_charge": -0.48, "in_the_perfect_crystal": 0.0}]}, "−2": {"guest": 1.97, "nearest_neighbours": [{"element": "C", "count": 4, "mean_charge": -0.49, "in_the_perfect_crystal": 0.0}]}}}, "second_code": {"method": "Our DFT code repeated the stable states in r²SCAN as single points on VASP's structures and spins, with its own PAW files and its own energies of the elements. It then searched each for a lower electronic state, with the spin free and the atoms held. The structures, the band edges, any change in a larger supercell and any hydrogen-like estimate are taken from the first calculation, so those aren't checked.", "levels_above_valence_band": {"(+1/0)": {"VASP_eV": 1.21, "dft_eV": 1.22, "difference_as_percent_of_the_gap": 0.2}, "(0/−1)": {"VASP_eV": 2.42, "dft_eV": 2.46, "difference_as_percent_of_the_gap": 0.8}}, "formation_energy_from_the_elements_in_mid_gap": {"VASP_eV": 10.47, "dft_eV": 10.48, "difference_as_percent": 0.1}, "search_by_charge": {"+1": "It found no state more than 0.05 eV lower.", "0": "It found no state more than 0.05 eV lower.", "−1": "It found no state more than 0.05 eV lower.", "−2": "It found no state more than 0.05 eV lower."}}, "g0w0": {"method": "Our DFT code ran G₀W₀ from r²SCAN, without spin–orbit coupling, on the host's own cell, with a k-mesh of 6×6×6, and on the defect's closed shells, with the supercell's 128 sites and one k-point. A closed shell's quasiparticle gives the level with the atoms held, and our own code corrects that for the cell's size, taking its charge as a point. VASP's energy of the relaxation that follows is added where an electron leaves, and subtracted where one arrives. A level that takes several electrons at once is the mean of its steps. These levels weren't converged in the cell's size or checked against measurements, and a d or f level can depend strongly on the functional from which G₀W₀ starts.", "host's_gap_eV": 5.78, "levels": {"(+1/0)": {"r²SCAN's_level_as_percent_of_HSE06's_gap": 23, "G₀W₀'s_level_above_its_valence_band_eV": 1.46, "as_percent_of_its_gap": 25, "steps": [{"from_charge": 1, "to_charge": 0, "G₀W₀'s_level_with_the_atoms_held_eV": 2.04, "r²SCAN's_relaxation_energy_eV": 0.6, "doubt": "Relaxed from its copy nearest the initial structure, the final state lies 0.27 eV higher in this supercell, so the relaxation energy is unsure by at least that difference.", "change_in_a_larger_supercell_eV": 0.02}]}}}}, "HSE06": {"method": {"name": "HSE06 supercell at one k-point, with the atoms relaxed from where r²SCAN left them after a search in PBEsol, and from the structures that were supplied afterwards, and corrected for its size, with r²SCAN's changes of energy in a larger supercell of 280 atoms", "program": "Our DFT code, after the semilocal runs in VASP 6.6.1, with our own scripts for the search, the relaxations and the size correction", "known_error": "As it's run here, against 9 measured levels of interstitials (all in Si or Ge), this method was 0.13 eV off on average, or 12% of the gap (28% at worst), where guessing mid-gap is 26% off. Any that it didn't find in the gap (2) count as at its edge. That missed our pass mark, since it lacked over a fifth of the levels. It gave no value for 1 more. The tests of the method as it's run here weren't blind: the calculation, and our rules for which values count, were refined after results on those cases had been seen, though nothing was fitted to them."}, "values": {"host_band_gap_eV": 5.3, "stable_charges": [1, 0, -1], "further_charges_may_be_stable": true, "transition_levels": [{"charges": "+1/0", "above_valence_band_eV": 1.21, "below_conduction_band_eV": 4.09}, {"charges": "0/-1", "above_valence_band_eV": 2.41, "below_conduction_band_eV": 2.89}]}}, "DD-RSH-CAM": {"method": {"name": "DD-RSH-CAM supercell at one k-point, with the atoms relaxed from where r²SCAN left them after a search in PBEsol, and from the structures that were supplied afterwards, and corrected for its size, with r²SCAN's changes of energy in a larger supercell of 280 atoms", "program": "Our DFT code, after the semilocal runs in VASP 6.6.1, with our own scripts for the search, the relaxations and the size correction", "known_error": "As it's run here, against 9 measured levels of interstitials (all in Si or Ge), this method was 0.23 eV off on average, or 20% of the gap (54% at worst), and mostly too high, where guessing mid-gap is 26% off. Any that it didn't find in the gap (2) count as at its edge. That missed our pass mark, since it lacked over a fifth of the levels. It gave no value for 1 more. The tests of the method as it's run here weren't blind: the calculation, and our rules for which values count, were refined after results on those cases had been seen, though nothing was fitted to them."}, "values": {"host_band_gap_eV": 5.56, "stable_charges": [1, 0, -1], "further_charges_may_be_stable": true, "transition_levels": [{"charges": "+1/0", "above_valence_band_eV": 1.38, "below_conduction_band_eV": 4.18}, {"charges": "0/-1", "above_valence_band_eV": 2.56, "below_conduction_band_eV": 3.0}]}}}, "agreement": "The functionals r²SCAN, HSE06 and DD-RSH-CAM agree that this defect can turn positive (a donor level) or negative (an acceptor level), and that it is stable at a charge of +1, 0 and −1. A level counts here however deep it is, and needn't dope the crystal. Further charges may be stable in each. Of the levels that can be compared, (+1/0) differs most: r²SCAN, HSE06 and DD-RSH-CAM put it 23%, 23% and 25% of the way up their gaps, and differ by 2% of the gap. These results aren't independent: they share the structures that were supplied, the hybrids otherwise start from r²SCAN's structures and spins, or from each other's, and try no other charge, and r²SCAN takes HSE06's band edges.", "formation_energy_from_the_elements_in_mid_gap": {"about": "The guest comes from its element at 0 K, and any atom that it replaces returns to its own, so no compound limits their chemical potentials. The Fermi level is in the middle of HSE06's gap, and each method has its own lowest charge there. The elements have r²SCAN's structures and magnetic orders in each method, but for weak moments and moves worth under 0.05 eV, and any change that r²SCAN found in a larger supercell is added in each. Unless it's noted otherwise, the r²SCAN and rev-vdW-DF2 values are VASP's, shifted by our DFT code's difference from it on single points in r²SCAN. The HSE06 value comes from the same code and supercells as its levels, with no dispersion forces. The rev-vdW-DF2 value comes from single points in VASP on r²SCAN's structures and spins, at each charge within 0.5 eV of the lowest in r²SCAN. HSE06's and rev-vdW-DF2's formation energies haven't been checked against measurements.", "r²SCAN": {"program": "VASP, shifted towards our DFT code", "charge": -1, "energy_eV": 10.48}, "HSE06": {"program": "our DFT code", "charge": -1, "energy_eV": 10.46, "by_charge_with_fermi_level_at_valence_band_top_eV": {"+1": 9.5, "0": 10.71, "−1": 13.11}}, "rev-vdW-DF2": {"program": "VASP, shifted towards our DFT code", "charge": -1, "energy_eV": 10.57}, "agreement": {"on_the_sign": "they agree", "spread_eV": 0.11, "spread_as_percent_of_the_mean_size": 1}}, "explaining_quantities": {"about": "These are for the first supercell, and the charges that came out stable, except those whose energy is only an estimate. Each functional relaxes from the last one's structure, and stops once it's predicted to gain under 8 meV more (16 in r²SCAN, after its first step), so distances may be a few hundredths of an Å off its own minimum, or still the last one's. One k-point can split bonds that should be equal, by as much as 6% for a soft centre in a narrow gap, and so a splitting of that size doesn't show a real distortion. A guest's move off its site may be false too. Orbitals are Kohn–Sham ones at the supercell's one k-point, which misses the band edges, and count from that functional's own valence-band top with no correction for the cell's charge, so they aren't transition levels. The nearest atoms needn't all be bonded.", "host_band_edges_on_r²SCAN's_structure_with_the_mean_potentials_aligned": {"r²SCAN": {"valence_band_top_eV": 0.0, "conduction_band_bottom_eV": 4.33}, "HSE06": {"valence_band_top_eV": -0.6, "conduction_band_bottom_eV": 4.7}}, "host_static_permittivity_in_r²SCAN_principal_values": [5.8, 5.8, 5.8], "r²SCAN": {"moments_and_shares": "within VASP's atomic spheres", "by_charge": {"+1": {"nearest_atoms_Å": {"C": [1.32, 1.44, 1.47, 2.15]}, "largest_move_of_a_host_atom_Å": 0.63, "the_cell's_moment_μB": 0, "highest_filled_orbital": {"eV": -0.35, "percent_on_the_guest": 1}, "lowest_empty_orbital": {"eV": 1.47, "percent_on_the_guest": 3}}, "0": {"nearest_atoms_Å": {"C": [1.53, 1.56, 1.57, 1.6, 1.91]}, "largest_move_of_a_host_atom_Å": 1.46, "the_cell's_moment_μB": 1, "moment_on_the_guest_μB": -0.01, "highest_filled_orbital": {"eV": 1.18, "percent_on_the_guest": 3}, "lowest_empty_orbital": {"eV": 2.52, "percent_on_the_guest": 3}}, "-1": {"nearest_atoms_Å": {"C": [1.59, 1.59, 1.59, 1.61]}, "largest_move_of_a_host_atom_Å": 1.66, "the_cell's_moment_μB": 2, "moment_on_the_guest_μB": 0.0, "highest_filled_orbital": {"eV": 1.5, "percent_on_the_guest": 1}, "lowest_empty_orbital": {"eV": 3.85, "percent_on_the_guest": 0}}, "-2": {"is_settled": false, "nearest_atoms_Å": {"C": [1.59, 1.59, 1.59, 1.61]}, "largest_move_of_a_host_atom_Å": 1.67, "the_cell's_moment_μB": 1, "moment_on_the_guest_μB": 0.0, "highest_filled_orbital": {"eV": 3.65, "percent_on_the_guest": 0}, "lowest_empty_orbital": {"eV": 4.44, "percent_on_the_guest": 0}}}}, "HSE06": {"moments_and_shares": "Hirshfeld's and Voronoi's, in our DFT code", "by_charge": {"+1": {"nearest_atoms_Å": {"C": [1.32, 1.44, 1.47, 2.15]}, "largest_move_of_a_host_atom_Å": 0.63, "the_cell's_moment_μB": 0, "highest_filled_orbital": {"eV": -0.38, "percent_on_the_guest": 0}, "lowest_empty_orbital": {"eV": 2.31, "percent_on_the_guest": 4}}, "0": {"nearest_atoms_Å": {"C": [1.53, 1.56, 1.57, 1.6, 1.9]}, "largest_move_of_a_host_atom_Å": 1.46, "the_cell's_moment_μB": 1, "moment_on_the_guest_μB": 0.04, "highest_filled_orbital": {"eV": 1.24, "percent_on_the_guest": 4}, "lowest_empty_orbital": {"eV": 3.45, "percent_on_the_guest": 5}}, "-1": {"nearest_atoms_Å": {"C": [1.6, 1.6, 1.6, 1.62]}, "largest_move_of_a_host_atom_Å": 1.67, "the_cell's_moment_μB": 2, "moment_on_the_guest_μB": 0.02, "highest_filled_orbital": {"eV": 1.59, "percent_on_the_guest": 1}, "lowest_empty_orbital": {"eV": 4.63, "percent_on_the_guest": 1}}, "-2": {"is_settled": false, "nearest_atoms_Å": {"C": [1.6, 1.6, 1.6, 1.61]}, "largest_move_of_a_host_atom_Å": 1.67, "the_cell's_moment_μB": 1, "moment_on_the_guest_μB": 0.01, "highest_filled_orbital": {"eV": 3.88, "percent_on_the_guest": 0}, "lowest_empty_orbital": {"eV": 5.27, "percent_on_the_guest": 1}}}}, "DD-RSH-CAM": {"moments_and_shares": "Hirshfeld's and Voronoi's, in our DFT code", "by_charge": {"+1": {"nearest_atoms_Å": {"C": [1.32, 1.44, 1.48, 2.15]}, "largest_move_of_a_host_atom_Å": 0.63, "the_cell's_moment_μB": 0, "highest_filled_orbital": {"eV": -0.4, "percent_on_the_guest": 0}, "lowest_empty_orbital": {"eV": 2.73, "percent_on_the_guest": 4}}, "0": {"nearest_atoms_Å": {"C": [1.54, 1.56, 1.57, 1.6, 1.91]}, "largest_move_of_a_host_atom_Å": 1.46, "the_cell's_moment_μB": 1, "moment_on_the_guest_μB": 0.04, "highest_filled_orbital": {"eV": 1.18, "percent_on_the_guest": 4}, "lowest_empty_orbital": {"eV": 3.82, "percent_on_the_guest": 5}}, "-1": {"nearest_atoms_Å": {"C": [1.6, 1.6, 1.6, 1.62]}, "largest_move_of_a_host_atom_Å": 1.67, "the_cell's_moment_μB": 2, "moment_on_the_guest_μB": 0.02, "highest_filled_orbital": {"eV": 1.54, "percent_on_the_guest": 1}, "lowest_empty_orbital": {"eV": 5.0, "percent_on_the_guest": 1}}, "-2": {"is_settled": false, "nearest_atoms_Å": {"C": [1.6, 1.6, 1.6, 1.61]}, "largest_move_of_a_host_atom_Å": 1.67, "the_cell's_moment_μB": 1, "moment_on_the_guest_μB": 0.01, "highest_filled_orbital": {"eV": 3.83, "percent_on_the_guest": 0}, "lowest_empty_orbital": {"eV": 5.61, "percent_on_the_guest": 1}}}}}, "structure": {"host": {"relaxed_in": "r²SCAN", "relaxed_by": "our DFT code", "origin_choice": 2, "cell": {"a": 3.56}, "sites": [["C", "8a", 0.125, 0.125, 0.125]], "starting_structure": "a measured one from the Crystallography Open Database"}, "defect_in_r²SCAN": {"supercell_vectors_Å": [[7.119, -7.119, 0.0], [7.119, 0.0, 7.119], [0.0, -7.119, 7.119]], "the_16_nearest_atoms_from_the_guest_by_charge_Å": {"+1": [["C", 0.03, 1.32, 0.04], ["C", -0.97, -0.39, -0.98], ["C", 1.01, -0.36, 1.0], ["C", -1.81, -1.16, 0.01], ["C", 0.01, -1.17, -1.81], ["C", 0.03, -1.15, 1.85], ["C", 1.85, -1.16, 0.03], ["C", 0.97, 1.76, -0.9], ["C", -0.9, 1.77, 0.97], ["C", -0.88, -2.02, 0.92], ["C", 0.92, -2.02, -0.88], ["C", -1.76, 0.67, -1.76], ["C", 1.79, 0.7, -1.73], ["C", -1.74, 0.7, 1.79], ["C", 1.81, 0.68, 1.8], ["C", -2.64, -0.2, 0.9]], "0": [["C", 1.11, 1.0, -0.31], ["C", -0.89, 0.97, 0.84], ["C", 0.97, -0.89, 0.85], ["C", -0.85, -0.86, -1.04], ["C", 0.82, 0.82, -1.51], ["C", -1.75, 0.05, 1.7], ["C", 0.05, -1.75, 1.7], ["C", -1.73, -1.73, -0.11], ["C", 1.82, -1.74, -0.1], ["C", -1.74, 1.82, -0.1], ["C", 0.03, 1.84, 1.73], ["C", 1.85, 0.03, 1.73], ["C", -1.75, 0.04, -1.91], ["C", 0.03, -1.76, -1.91], ["C", -0.04, 1.82, -2.05], ["C", 1.81, -0.05, -2.06]], "-1": [["C", -0.94, -0.93, 0.89], ["C", -0.94, 0.89, -0.92], ["C", 0.89, -0.94, -0.93], ["C", 1.11, 0.83, 0.83], ["C", -0.03, -1.81, 1.75], ["C", -0.03, 1.75, -1.81], ["C", 1.77, -0.04, -1.82], ["C", 1.77, -1.82, -0.04], ["C", -0.66, 1.74, 1.74], ["C", -1.79, -0.03, -1.81], ["C", -1.79, -1.81, -0.03], ["C", 1.86, -0.07, 1.74], ["C", 1.86, 1.74, -0.07], ["C", 0.63, 1.76, 1.76], ["C", 0.0, -1.82, -1.82], ["C", -1.9, -0.09, 1.76]], "-2, not settled": [["C", -0.95, -0.93, 0.88], ["C", -0.94, 0.89, -0.93], ["C", 0.88, -0.94, -0.94], ["C", 1.1, 0.83, 0.84], ["C", -0.04, -1.81, 1.74], ["C", -0.04, 1.74, -1.81], ["C", 1.85, 1.73, -0.07], ["C", 1.85, -0.07, 1.73], ["C", 1.76, -1.82, -0.05], ["C", 1.76, -0.05, -1.82], ["C", -0.66, 1.74, 1.73], ["C", -1.8, -0.03, -1.81], ["C", -1.8, -1.81, -0.03], ["C", 0.63, 1.76, 1.76], ["C", -0.01, -1.82, -1.83], ["C", -1.91, -0.1, 1.75]]}}}, "notes": {"on all the methods": ["Charges from +3 to −3 were calculated, in a supercell of 128 atoms whose images lie 10.1 Å apart. There, at one mean-value k-point, away from Γ, VASP relaxed 133 defect structures with PBEsol, and then, with r²SCAN, the best at each charge that the defect held. A relaxation stops, often at its first step in the second functional, once it is predicted to gain under 4 meV more in the first or 8 meV in the second (16 after its first step), and that gain is counted. One that runs out of steps may have up to 50 meV left. The size correction (after Kumagai and Oba) uses a static permittivity of 5.8. Of the structures in PBEsol, 88 began from random places, at charges of +1, 0, −1 and −2. An earlier best structure at each such charge was also relaxed further in PBEsol, towards a tolerance of 0.2 meV. Where PBEsol left other forms near the best there, the lowest few were relaxed in r²SCAN too. Last, eight in PBEsol began from the best structure of a nearby charge. That stage found no clearly lower state that is counted. Afterwards the best structure was relaxed again in r²SCAN with another net moment: 2 μB at −1. Such starting structures were picked by the spins that a hybrid or a second code had found in a first pass, by close d orbitals, or by the next charge's new spin. That gave a lower state, in the first supercell by 0.44 eV at −1 (from 0 to 2 μB). After all that, three more structures were supplied, since other runs of ours suggested a lower state or a further stable charge. At −1 and −2 there were two that we had reached by relaxations, at this charge or others, from a structure that a separate search of ours by DFT had found for the same defect in another supercell. At 0 there was one that we had reached by relaxations, at this charge or others, from a starting structure with the guest in a host atom's place and that atom beside it. Each was relaxed in r²SCAN in the first supercell and, if it was sound there, in the larger one, which decides. That lowered r²SCAN's own state by 0.11 eV at 0, 0.35 eV at −1 and 0.25 eV at −2. Each form that we had reached so was also tried in PBEsol at any nearby charge where it seemed promising, and only the best were supplied.", "But for what was supplied, only its likeliest places and some random ones were calculated, so a lower one may have been missed.", "A guest that takes a host atom's site, and leaves that atom between the others, can count as this defect too, but the search often misses such forms. The values aren't compared with those of the two as separate defects, which may cost less.", "At a charge of −1 and −2 it has in effect taken one C's site in the first supercell, so the atom without a site is the host's.", "Only the nearest neighbours are listed, so longer bonds may be left out.", "Every value leaves out spin–orbit coupling, which in r²SCAN hardly changes the host's gap.", "The host was relaxed with its symmetry kept. On a coarser k-mesh that both codes took, VASP's gap with the supercell's PAW files differs from our DFT code's in HSE06 by −0.018 eV (−0.3%), and in DD-RSH-CAM by −0.009 eV (−0.2%).", "DD-RSH-CAM's share of exact exchange comes from the electronic permittivity in r²SCAN, and wasn't made self-consistent. Fitted to the screening in the random-phase approximation on r²SCAN's bands, its inverse range is 1.68 Å⁻¹.", "The search can still miss a lower structure. In 91 settled defects of a random sample, twelve further random starting structures at each charge that they held lowered the least energy at some Fermi level by over 0.1 eV in 11, in r²SCAN's first supercell. The median of those falls was 0.4 eV (17% of the gap), and the largest 1.9 eV. Counting unstable charges too, 27 of 424 states fell by over 0.1 eV. This record's search had one more round than was tested there, and how often that still misses a structure wasn't measured.", "To scale any error here, 0.1 eV is 1.9% of this crystal's gap in HSE06. The tests and other runs of ours that the methods' notes cite mostly used earlier builds of the programs."], "on r²SCAN": ["Aligned by the mean electrostatic potential, HSE06's valence-band top lies 0.60 eV below r²SCAN's, and its conduction-band bottom 0.38 eV above r²SCAN's, whose gap is 4.33 eV with the supercell's settings. Unless it is said below, a deep level stays put while those edges move, so its depth changes by that edge's shift.", "With r²SCAN, VASP also relaxed the states that are stable or nearly so in a larger supercell, of 280 atoms whose images lie 12.8 Å apart, and corrected them likewise. That changed their energies by −0.15 eV at +1, −0.13 eV at 0, −0.35 eV at −1 and −0.50 eV at −2. The results include those changes, while the structures and the relaxation that follows a capture are the first cell's. Any other charge takes the change of the nearest one that was repeated. Counting from the valence-band top, the first cell alone gave (+1/0) at 1.20 eV; (0/−1) at 2.63 eV; (−1/−2) at 5.22 eV. Not all of that is settled. A still larger cell might move (0/−1), (−1/−2) and the formation energy by up to as much again, either way.", "At a charge of +1, it has 3 C at 1.32 to 1.47 Å. At a charge of 0, with one unpaired electron and 58% of the atoms' spin on one C, it has 4 C at 1.53 to 1.60 Å, and one C atom has moved 1.5 Å away from it. At a charge of −1, with two unpaired electrons and 71% of the atoms' spin on two C, it has 4 C at 1.60 Å, and 2 C atoms have moved 1.3 to 1.7 Å away from it. At a charge of −2, with one unpaired electron and 61% of the atoms' spin on one C, it has 4 C at 1.60 Å, and 2 C atoms have moved 1.3 to 1.7 Å away from it.", "From its element at 0 K, whatever else that would form, it costs 0.19 eV less.", "At a charge of 0 the defect can capture an electron from the conduction-band bottom, which frees 2.88 eV. Its luminescence isn't settled, since in one parabola the forces would account for under half of the relaxation within the cell (as where a bond forms or breaks, or more rarely where one k-point sets the two states' unlike orientations apart in energy). The atoms then move, by 4.9 amu^½ Å in mass-weighted distance. Any error in HSE06's gap passes into these energies. So this capture's relaxation may include a step from one well to another, which one pair of parabolas doesn't describe, and no phonon energy, Huang–Rhys factor, barrier or width is given.", "At a charge of −2 the last electron lies on the host, is repelled by the defect, and is bound by less than the conduction-band bottom moves from r²SCAN to HSE06, so that charge isn't counted. Whether a charge more negative than −1 is stable isn't known, since that turns on an energy that this method can't give.", "These numbers aren't settled, and are only for information. With the Fermi level at the valence-band top, the formation energy came out at 18.39 eV at a charge of −2 and 25.96 eV at −3. Counted from the valence-band top, the runs put the level (−1/−2) at 5.07 eV.", "With the Fermi level at the valence-band top, the formation energy is 10.88 eV at a charge of +3. By these runs that charge is never stable, and in a larger cell the defect may not keep it.", "The size correction reaches 1.7 eV in the first supercell, so the energy at a charge of +2 is less sure. HSE06 often makes so wide a gap too narrow, by a few tenths of an eV or, in the widest, by over 2 eV, so levels may lie further from one edge or both than is given, and one just inside the true gap may be missed. The edges' error also passes into the formation energies of charged states, and of those with a shallow or localised carrier.", "The chemical potentials rest on energies at 0 K in r²SCAN, by our DFT code, of the elements, the host and any competing phases, each relaxed within its symmetry and searched for lower magnetic states in small cells. Those phases were picked from lists of known and predicted crystals by earlier calculations and learned potentials' estimates, so one may have been missed. Unmeasured cells that seem to be only the host with a little of the guest weren't counted."], "on HSE06": ["Our DFT code then relaxed the perfect cell and eleven of the defect's structures in HSE06, on the same lattice. The perfect cell's atoms hardly moved. The valence-band top is the perfect cell's highest level, moved by HSE06's step from its k-point to the true top, and the gap of 5.3 eV is HSE06's by our DFT code.", "A charge of −2 isn't counted, since in r²SCAN the last carrier at −2 lies on the host, and is repelled by the defect.", "At each structure's end our DFT code searched for a lower electronic state, with the net spin free. The atoms were held in that search, so it can miss a state that is lower only once they have moved. For the states that count it found none more than 0.03 eV lower.", "Last, this hybrid relaxed the defect straight from each supplied structure. At 0, −1 and −2 that gave the state that counts, whose gain on relaxing is from there.", "With r²SCAN, VASP also relaxed the states that are stable or nearly so in a larger supercell, of 280 atoms whose images lie 12.8 Å apart, and corrected them likewise. That changed their energies by −0.15 eV at +1, −0.13 eV at 0, −0.35 eV at −1 and −0.50 eV at −2. HSE06 wasn't run in that cell, and its energies at those charges are given the same changes. A still larger cell might move a level by up to as much again, either way. Any other charge takes the change of the nearest one that was repeated.", "As the Fermi level rises through the gap, the defect's charge seems to go from +1 to 0, then −1, then −2. (+1/0) lies 1.21 eV above the valence-band top and 4.09 eV below the conduction-band bottom. (0/−1) lies 2.41 eV above the valence-band top and 2.89 eV below the conduction-band bottom. (−1/−2) isn't settled, and came out 4.99 eV above the valence-band top and 0.31 eV below the conduction-band bottom.", "Counting from the valence-band top, the study from r²SCAN's energies, in the same gap, has (+1/0) at 1.21 eV; (0/−1) at 2.41 eV; (−1/−2) at 5.07 eV. Not all of that study's levels are settled.", "At a charge of +1, it has 3 C at 1.32 to 1.47 Å. At a charge of 0, with one unpaired electron and 47% of the atoms' spin on one C, it has 4 C at 1.53 to 1.60 Å, and one C atom has moved 1.5 Å away from it. At a charge of −1, with two unpaired electrons and 53% of the atoms' spin on two C, it has 4 C at 1.60 Å, and 2 C atoms have moved 1.3 to 1.7 Å away from it. At a charge of −2, with one unpaired electron and 44% of the atoms' spin on one C, it has 4 C at 1.60 Å, and 2 C atoms have moved 1.3 to 1.7 Å away from it.", "The defect's own relaxation in HSE06 gained 0.00 eV at +3, 0.00 eV at +2, 0.01 eV at +1, 0.01 eV at 0, 0.00 eV at −1, 0.01 eV at −2 and 0.01 eV at −3.", "At a charge of 0 the defect can capture an electron from the conduction-band bottom, which frees 2.89 eV. Its luminescence isn't settled, since in one parabola the forces would account for under half of the relaxation within the cell (as where a bond forms or breaks, or more rarely where one k-point sets the two states' unlike orientations apart in energy). The atoms then move, by 4.8 amu^½ Å in mass-weighted distance. Any error in HSE06's gap passes into these energies. So this capture's relaxation may include a step from one well to another, which one pair of parabolas doesn't describe, and no phonon energy, Huang–Rhys factor, barrier or width is given.", "HSE06 often makes so wide a gap too narrow, by a few tenths of an eV or, in the widest, by over 2 eV, so levels may lie further from one edge or both than is given, and one just inside the true gap may be missed."], "on DD-RSH-CAM": ["Our DFT code then relaxed the perfect cell and eleven of the defect's structures in DD-RSH-CAM, on the same lattice. The perfect cell's atoms hardly moved. The valence-band top is the perfect cell's highest level, moved by DD-RSH-CAM's step from its k-point to the true top, and the gap of 5.6 eV is DD-RSH-CAM's by our DFT code. DD-RSH-CAM's share of exact exchange falls from 100% at short range to 17% at long range, which is the inverse of the crystal's electronic permittivity, and is half way between at 0.3 Å.", "A charge of −2 isn't counted, since in r²SCAN the last carrier at −2 lies on the host, and is repelled by the defect.", "At each structure's end our DFT code searched for a lower electronic state, with the net spin free. The atoms were held in that search, so it can miss a state that is lower only once they have moved. For the states that count it found none more than 0.03 eV lower.", "Last, this hybrid relaxed the defect straight from each supplied structure. At 0, −1 and −2 that gave the state that counts, whose gain on relaxing is from there.", "With r²SCAN, VASP also relaxed the states that are stable or nearly so in a larger supercell, of 280 atoms whose images lie 12.8 Å apart, and corrected them likewise. That changed their energies by −0.15 eV at +1, −0.13 eV at 0, −0.35 eV at −1 and −0.50 eV at −2. DD-RSH-CAM wasn't run in that cell, and its energies at those charges are given the same changes. A still larger cell might move a level by up to as much again, either way. Any other charge takes the change of the nearest one that was repeated.", "As the Fermi level rises through the gap, the defect's charge seems to go from +1 to 0, then −1, then −2. (+1/0) lies 1.38 eV above the valence-band top and 4.18 eV below the conduction-band bottom. (0/−1) lies 2.56 eV above the valence-band top and 3.00 eV below the conduction-band bottom. (−1/−2) isn't settled, and came out 5.17 eV above the valence-band top and 0.39 eV below the conduction-band bottom.", "Counting from the valence-band top, the study from r²SCAN's energies, in HSE06's gap of 5.3 eV, has (+1/0) at 1.21 eV; (0/−1) at 2.41 eV; (−1/−2) at 5.07 eV. That puts (+1/0) 4.08 eV, (0/−1) 2.88 eV and (−1/−2) 0.22 eV below HSE06's conduction-band bottom. Not all of that study's levels are settled.", "At a charge of +1, it has 3 C at 1.32 to 1.48 Å. At a charge of 0, with one unpaired electron and 47% of the atoms' spin on one C, it has 4 C at 1.54 to 1.60 Å, and one C atom has moved 1.5 Å away from it. At a charge of −1, with two unpaired electrons and 53% of the atoms' spin on two C, it has 4 C at 1.60 Å, and 2 C atoms have moved 1.3 to 1.7 Å away from it. At a charge of −2, with one unpaired electron and 46% of the atoms' spin on one C, it has 4 C at 1.60 Å, and 2 C atoms have moved 1.3 to 1.7 Å away from it.", "The defect's own relaxation in DD-RSH-CAM gained 0.00 eV at +3, 0.00 eV at +2, 0.01 eV at +1, 0.01 eV at 0, 0.00 eV at −1, 0.01 eV at −2 and 0.01 eV at −3.", "At a charge of 0 the defect can capture an electron from the conduction-band bottom, which frees 3.00 eV. Its luminescence isn't settled, since in one parabola the forces would account for under half of the relaxation within the cell (as where a bond forms or breaks, or more rarely where one k-point sets the two states' unlike orientations apart in energy). The atoms then move, by 4.8 amu^½ Å in mass-weighted distance. Any error in DD-RSH-CAM's gap passes into these energies. So this capture's relaxation may include a step from one well to another, which one pair of parabolas doesn't describe, and no phonon energy, Huang–Rhys factor, barrier or width is given."]}, "run_times": ["HSE06 single point, with a search for lower states, in our DFT code (128 atoms): 157 s on 8 vCPUs (AMD EPYC).", "HSE06 relaxation, with a search for lower states, in our DFT code, 2 runs (128 to 129 atoms): 75 to 523 s each on 8 vCPUs (AMD EPYC).", "HSE06 band edges of the host in our DFT code (2 atoms): 4 s on 16 vCPUs (AMD EPYC).", "HSE06 relaxation, with a search for lower states, in our DFT code, 7 runs (129 atoms): 10 to 19 s each on one H200.", "DD-RSH-CAM single point, with a search for lower states, in our DFT code (128 atoms): 410 s on 8 vCPUs (Intel Xeon).", "DD-RSH-CAM relaxation, with a search for lower states, in our DFT code, 2 runs (128 to 129 atoms): 77 to 1,858 s each on 8 vCPUs (AMD EPYC, Intel Xeon).", "DD-RSH-CAM band edges of the host in our DFT code (2 atoms): 6 s on 16 vCPUs (AMD EPYC).", "DD-RSH-CAM relaxation, with a search for lower states, in our DFT code, 7 runs (129 atoms): 15 to 29 s each on one H200.", "HSE06 relaxation, with a search for lower states, in our DFT code, 4 runs (129 atoms): 15 to 22 s each on one H100.", "HSE06 single point, with a search for lower states, in our DFT code (129 atoms): 12 s on one H100.", "DD-RSH-CAM relaxation, with a search for lower states, in our DFT code, 4 runs (129 atoms): 24 to 32 s each on one H100.", "DD-RSH-CAM single point, with a search for lower states, in our DFT code (129 atoms): 15 s on one H100.", "HSE06 single point of a reference in our DFT code (12 atoms): 14 s on 8 vCPUs (AMD EPYC).", "r²SCAN single point, with a search for lower states, in our DFT code, 5 runs (128 to 129 atoms): 64 to 153 s each on 8 vCPUs (AMD EPYC, AMD EPYC 9755, Intel Xeon).", "r²SCAN single point of a reference in our DFT code (12 atoms): 3 s on 8 vCPUs (AMD EPYC).", "G₀W₀ of the host in our DFT code (2 atoms): 8 s on 16 vCPUs (AMD EPYC).", "G₀W₀ of a doped supercell in our DFT code (129 atoms): 38 s on 16 vCPUs (AMD EPYC)."]}